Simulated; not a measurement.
{"formula": "NaVO2F2", "space_group": "P2_1", "property": "point defect", "of": {"defect": "Mg on Na's site"}, "method": {"name": "r²SCAN supercell at one k-point, searched from several starting structures in PBEsol, corrected for its size, and set against HSE06's band edges", "program": "VASP 6.6.1, with our DFT code for the band edges and the permittivity, and pydefect 0.10.1 for the correction"}, "notes": ["Charges from +1 to −1 were calculated, in a supercell of 72 atoms whose images lie 9.5 Å apart. There, at one mean-value k-point, away from Γ, VASP relaxed ten defect structures with PBEsol, and then, with r²SCAN, the best at each charge that the defect held. A relaxation stops, often at its first step in the second functional, once it is predicted to gain under 4 meV more in the first or 8 meV in the second, and that gain is counted. One that runs out of steps may have up to 50 meV left. The size correction (after Kumagai and Oba) uses a static permittivity of 6 to 23 by axis.", "Only the nearest neighbours are listed, so longer bonds may be left out. In such a compound of V, HSE06's gap may be too wide as well as too narrow, and the levels' depths err with it. The edges' error also passes into the formation energies of charged states, and of those with a shallow or localised carrier.", "The remaining notes are on the crystal's structure and ground state.", "In a chromate or an alkali metal's vanadate, the gap in r²SCAN can be too wide, as four were by 15 to 23% in our tests."], "caution": "Some of these results are doubtful; see the notes after them.", "structure": {"cell": {"a": 6.38, "b": 3.532, "c": 7.151, "beta": 109.55}, "sites": [["Na", "2a", 0.1294, 0, 0.2143], ["V", "2a", 0.3638, 0.0394, 0.7854], ["O", "2a", 0.2162, 0.0427, 0.5582], ["O", "2a", 0.4065, 0.5116, 0.8598], ["F", "2a", 0.1237, 0.9988, 0.8873], ["F", "2a", 0.3587, 0.4985, 0.2423]], "relaxed_in": "r²SCAN", "starting_structure": "a measured one from the Crystallography Open Database"}, "values": {"host_band_gap_eV": 3.86, "stable_charges": [1, 0], "further_charges_may_be_stable": true, "transition_levels": [{"charges": "+1/0", "above_valence_band_eV": 2.69, "below_conduction_band_eV": 1.17, "kind": "electron localised at the defect"}], "formation_energy_with_fermi_level_at_valence_band_top_eV": {"+1": -2.25, "0": 0.43}, "formation_energy_with_fermi_level_in_mid_gap_eV": -0.32, "growth_for_these_energies": {"favours_the_defect": "most", "chemical_potentials_from_elements_at_0_K_eV": {"Mg": -5.65, "Na": -3.13}, "in_equilibrium_with": ["solid MgF₂ from the Materials Project", "solid V₆O₁₃ from the Materials Project", "solid NaMgF₃ from the Materials Project", "solid Na₂VF₆ (structure by analogy)"]}, "unpaired_electrons": {"+1": 0, "0": 1}, "capture_of_a_carrier": {"charge_before": 0, "captures": "hole", "zero_phonon_line_eV": 2.69, "relaxation_energy_eV": 0.9, "mean_phonon_energy_meV": 82, "huang_rhys_factor": 11.0, "classical_barrier_to_nonradiative_capture_eV": 0.88, "emission_peak_if_radiative_eV": 1.78, "emission_width_at_300_K_eV": 0.67}}, "ground_state": {"method": "r²SCAN", "program": "our DFT code", "energy_above_hull_meV_per_atom": 0, "magnetic_order": "none"}, "notes_on_the_results": {"notes": ["Aligned by the mean electrostatic potential, HSE06's valence-band top lies 0.72 eV below r²SCAN's, and its conduction-band bottom 0.56 eV above r²SCAN's, whose gap is 2.57 eV with the supercell's settings. Unless it is said below, a deep level stays put while those edges move, so its depth changes by that edge's shift.", "At the level (+1/0) the electron is localised on a single V (one with 2 F and 4 O neighbours). Its energy is taken from the orbital that it fills, in the distorted cell with that orbital empty, since r²SCAN would spread it out, and moves with the conduction-band bottom from r²SCAN to HSE06. It isn't known whether the defect can turn negative, since no starting structure put a second electron into the first one's distortion.", "At a charge of +1, it has 5 F at 2.04 to 2.11 Å and 1 O at 2.14 Å, where Na had 5 F at 2.26 to 2.34 Å and 1 O at 2.34 Å. At a charge of 0 the defect has the localised electron. 72% of its orbital is on one V, with 11% on another V nearby. The first V's 4 bonds to O, of 1.60 to 2.34 Å, lengthen by between 0.00 and 0.14 Å, and its 2 bonds to F, of 1.89 to 1.94 Å, lengthen by 0.03 Å.", "At a charge of 0 the defect can capture a hole from the valence-band top, which frees 2.69 eV. The atoms then move, by 1.8 amu^½ Å in mass-weighted distance, and give 0.90 eV to phonons, so the emission peaks at 1.78 eV. Of that relaxation, 0.42 eV is the correction for the cell's size, mostly for the ions' polarisation beyond it. The motion and its forces are only those within the cell. By the forces that set off that motion, the phonons' mean energy is 82 meV, and so the Huang–Rhys factor is 11. That makes the band 0.64 eV wide at half its height in the cold, and 0.67 eV at 300 K. The two states' parabolas cross 0.88 eV up, which is the classical barrier to capture without light. Any error in HSE06's gap passes into these energies. Stiff modes rule the phonons' mean energy, so the Huang–Rhys factor is a lower bound. The hole is taken from its band's edge, though by this method it first traps itself in this crystal, by 0.88 eV, which would lower the zero-phonon line by as much. In our tests in GaN, this method's emission peaks were 0.15 to 0.9 eV too low.", "At a charge of −1 the extra electrons spread widely from each of the search's usual starting structures that settled in PBEsol, whose conduction band lies too low. So four distorted starting structures were relaxed again at a k-point where that band lies 0.07 eV higher. None gave a settled structure with those electrons localised in the gap. A DX centre isn't ruled out.", "By this method an electron also traps itself in the perfect crystal, by 0.77 eV, so no more than the rest of its depth binds it to the defect.", "F₂ and O₂ are taken as no richer than at 1000 K and 1 bar, and all else is at 0 K. With the Fermi level less than 2.25 eV above the valence-band top its energy is below zero, so it would form until it had pushed the Fermi level back."], "on_the_method": {"known_error": "Twenty donors' levels were 0.15 eV from measured ones on average, but the seven deeper than 0.1 eV were 0.4 off and the worst 1.4; formation energies were 0.5 eV off for Schottky and Frenkel pairs, nearly all in halides, and a like calculation of neutral oxygen vacancies was 0.8 eV off."}}, "run_times": {"this_property": ["Our DFT code, r²SCAN single point (12 atoms, 60 k-points): 9 s on 4 vCPUs (AMD EPYC).", "Our DFT code, HSE06 single point with band energies (12 atoms, 60 k-points, bands at 4 k-points): 59 s on 16 vCPUs (AMD EPYC).", "Our DFT code, r²SCAN single point with band energies (12 atoms, 128 k-points, bands at 4 k-points): 13 s on 4 vCPUs (AMD EPYC).", "Our DFT code, r²SCAN DFPT Γ-point phonons, permittivity and Born charges with their ground state (12 atoms, 60 k-points, further k-points of its own for the field's response): 30 s on 16 vCPUs (AMD EPYC).", "pydefect, finite-size charge corrections, 15 runs: 3 to 5 s each on 4 vCPUs, summing to 49 s.", "Its runs, timed or not, include those on the perfect crystal, and any on an element, but not those behind its hull of competing phases."]}}